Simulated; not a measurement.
{"formula": "CuZn3", "space_group": "Cmcm", "property": "Bader charges", "method": {"name": "r²SCAN, with Bader's analysis of the density", "program": "our DFT code", "known_error": "In our tests on over 100 crystals, our DFT code's and VASP's mean charges of an element differed by 0.01 e in the median, and by about 0.3 e at most, in perchlorates, where our DFT code's match a calculation with all the electrons."}, "notes": ["A Bader charge is not an oxidation state: in a salt it's usually smaller, and in an alloy it also counts how the atoms share the space.", "Our own script averages the atoms' charges, and gives any maximum of the density on a bond between two like atoms of a non-metal or metalloid to those atoms.", "Electrons between the atoms, as in an electride, count as an atom's unless the density has a maximum there."], "caution": "The crystal's structure or ground state is in some doubt; see the notes after the results.", "structure": {"cell": {"a": 5.347, "b": 9.286, "c": 4.241}, "sites": [["Cu", "4c", 0, 0.0836, 0.25], ["Zn", "4c", 0, 0.584, 0.25], ["Zn", "8g", 0.2441, 0.8364, 0.25]], "relaxed_in": "r²SCAN", "starting_structure": "a calculated one from the Open Quantum Materials Database"}, "values": {"mean_charges_e": {"Cu": -0.17, "Zn": 0.06}, "mean_basin_volumes_Å3": {"Cu": 13.1, "Zn": 13.2}}, "ground_state": {"method": "r²SCAN", "program": "our DFT code", "energy_above_hull_meV_per_atom": 18, "magnetic_order": "none"}, "notes_on_the_results": {"notes": ["The remaining notes are on the crystal's structure and ground state.", "Another structure of this formula, one from the Materials Project in space group P6_3/mmc, lies 18 meV per atom below the crystal."]}, "run_times": {"this_property": ["Our DFT code, r²SCAN single point with Bader charges (8 atoms, 864 k-points): 55 s on 4 vCPUs (Intel Xeon)."]}}